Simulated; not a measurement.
{"series": "The step along [001] between (110) terraces, on the (310) faces of C11b crystals", "what_changes": "the crystal", "about": "These values are gathered from the members' own records, and the series may have further members that aren't given here. A pair of members is compared in the methods that have both. The methods disagree on it if two put it in opposite orders, each by more than any stated margin, and it's otherwise too close to tell if one is within that margin. Signs are counted likewise. A percentage is null where the mean size is within the margin. Agreement between methods doesn't show that they're right.", "quantities": [{"quantity": "the step's energy, in meV/Å", "methods_and_checks": ["Single points in VASP on PBEsol's structures, each stretched to the method's own bulk lattice, at 0 K and with no reconstruction. The slabs are about 18 Å thick, with 0.3 eV of smearing. The method missed our check against 13 measured step energies: r²SCAN+rVV10 was within 20% on Cu, Ag, Pt and Pb, but far off on TiN(111) and Nb(110). Its dipoles were 28% and 76% under two measured ones."], "members": [{"member": "MoSi₂", "r²SCAN+rVV10": 185.9, "PBEsol": 189.0, "RPBE": 151.7, "LDA": 193.4}, {"member": "WSi₂", "r²SCAN+rVV10": 174.4, "PBEsol": 174.3, "RPBE": 138.8, "LDA": 178.6}], "agreement": {"margin": 3.0, "all methods": {"on_each_member's_sign": {"agree": 2, "disagree": 0}, "on_each_pair's_order": {"agree": 1, "disagree": 0}}, "PBEsol against r²SCAN+rVV10": {"on_each_member's_sign": {"agree": 2, "disagree": 0}, "on_each_pair's_order": {"agree": 1, "disagree": 0}, "mean_difference": 1.5, "mean_absolute_difference_as_percent_of_the_mean_size": 0.9, "mean_absolute_difference_in_changes_between_members_as_percent_of_their_mean_size": 27.8}, "RPBE against r²SCAN+rVV10": {"on_each_member's_sign": {"agree": 2, "disagree": 0}, "on_each_pair's_order": {"agree": 1, "disagree": 0}, "mean_difference": -34.9, "mean_absolute_difference_as_percent_of_the_mean_size": 19.4, "mean_absolute_difference_in_changes_between_members_as_percent_of_their_mean_size": 12.2}, "LDA against r²SCAN+rVV10": {"on_each_member's_sign": {"agree": 2, "disagree": 0}, "on_each_pair's_order": {"agree": 1, "disagree": 0}, "mean_difference": 5.85, "mean_absolute_difference_as_percent_of_the_mean_size": 3.2, "mean_absolute_difference_in_changes_between_members_as_percent_of_their_mean_size": 28.7}}}, {"quantity": "the step's dipole, in debye for each period", "methods_and_checks": ["Single points in VASP on PBEsol's structures, each stretched to the method's own bulk lattice, at 0 K and with no reconstruction. The slabs are about 18 Å thick, with 0.3 eV of smearing. The method missed our check against 13 measured step energies: r²SCAN+rVV10 was within 20% on Cu, Ag, Pt and Pb, but far off on TiN(111) and Nb(110). Its dipoles were 28% and 76% under two measured ones."], "members": [{"member": "MoSi₂", "r²SCAN+rVV10": -0.492, "PBEsol": -0.382, "RPBE": -0.428, "LDA": -0.371}, {"member": "WSi₂", "r²SCAN+rVV10": -0.492, "PBEsol": -0.362, "RPBE": -0.401, "LDA": -0.351}], "agreement": {"margin": 0.02, "all methods": {"on_each_member's_sign": {"agree": 2, "disagree": 0}, "on_each_pair's_order": {"agree": 0, "disagree": 0, "too_close_to_tell": 1}}, "PBEsol against r²SCAN+rVV10": {"on_each_member's_sign": {"agree": 2, "disagree": 0}, "on_each_pair's_order": {"agree": 0, "disagree": 0, "too_close_to_tell": 1}, "mean_difference": 0.12, "mean_absolute_difference_as_percent_of_the_mean_size": 24.4, "mean_absolute_difference_in_changes_between_members_as_percent_of_their_mean_size": null}, "RPBE against r²SCAN+rVV10": {"on_each_member's_sign": {"agree": 2, "disagree": 0}, "on_each_pair's_order": {"agree": 0, "disagree": 0, "too_close_to_tell": 1}, "mean_difference": 0.0775, "mean_absolute_difference_as_percent_of_the_mean_size": 15.8, "mean_absolute_difference_in_changes_between_members_as_percent_of_their_mean_size": null}, "LDA against r²SCAN+rVV10": {"on_each_member's_sign": {"agree": 2, "disagree": 0}, "on_each_pair's_order": {"agree": 0, "disagree": 0, "too_close_to_tell": 1}, "mean_difference": 0.131, "mean_absolute_difference_as_percent_of_the_mean_size": 26.6, "mean_absolute_difference_in_changes_between_members_as_percent_of_their_mean_size": null}}}]}